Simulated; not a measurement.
{"formula": "TiBr4", "space_group": "Pa-3", "property": "relaxed structure and ground state", "method": {"name": "r²SCAN", "program": "ABINIT 10.8.3", "in_general": "The crystal is relaxed with density functional theory in ABINIT, a plane-wave PAW code, using r²SCAN, a meta-GGA functional, with spin. DFT starts from a learned potential's guess (PET-MAD or PET-OMat) where that lies near the starting structure, and from the starting structure too where the guess goes far. A few collinear magnetic orders are tried wherever a moment survives, and the relaxation keeps the starting symmetry unless such an order lowers it. All this is at 0 K, for perfectly ordered crystals, without zero-point energy, spin–orbit coupling, a Hubbard U or long-range dispersion forces. ABINIT's PAW files are the JTH set, which was made with PBE."}, "values": {"volume_Å3_per_atom": 38.86, "density_g_per_cm3": 3.14, "formation_energy_eV_per_atom": -1.377, "band_gap_eV": 3.07, "least_direct_gap_eV": 3.07, "magnetic_order": "none"}, "structure": {"cell": {"a": 11.584}, "sites": [["Ti", "8c", 0.1313, 0.1313, 0.1313], ["Br", "8c", 0.2471, 0.2471, 0.2471], ["Br", "24d", 0.0123, 0.2467, 0.0179]], "relaxed_in": "r²SCAN", "starting_structure": "a measured one from the Crystallography Open Database", "before_relaxation": {"space_group": "Pa-3", "cell": {"a": 11.258}, "sites": [["Ti", "8c", 0.1311, 0.1311, 0.1311], ["Br", "8c", 0.248, 0.248, 0.248], ["Br", "24d", 0.0094, 0.2482, 0.0165]]}}, "measured": ["Measured at an unlisted temperature: a = 11.258 Å (Zhurnal Neorganicheskoi Khimii 35, 882, 1990; COD 1535632). The relaxed volume is 8.9% larger. In the measured cell, the relaxed fractional coordinates put every atom within 0.04 Å of its measured place."], "notes_on_the_results": {"notes": ["Relaxed TiBr₄: space group Pa-3, 40 atoms in the primitive cell, 38.86 Å³ per atom, 3.14 g/cm³", "Neighbours: Ti has 4 Br (1 at 2.32 and 3 at 2.33 Å) [TiBr₄ tetrahedron]. Br1 has 1 Ti at 2.32 Å. Br2 has 1 Ti at 2.33 Å.", "The strongest bonds, judged by their lengths, form separate TiBr₄ groups, and the shortest contact between those is Br–Br at 4.10 Å.", "Formation energy: −1.377 eV per atom, from ω-Ti (space group P6/mmm, lower in r²SCAN than its usual form) and solid Br₂ (space group Cmce).", "Magnetism: no moments survive from a start with parallel spins.", "Band gap (r²SCAN): 3.07 eV, direct, at Γ."]}, "run_times": {"this_calculation": ["The learned potential PET-MAD, first guess at the structure, which DFT may not use (40 atoms): 17 s on 4 vCPUs (AMD EPYC).", "ABINIT, r²SCAN single point (40 atoms, 4 k-points, spin-polarised, light settings): 15 min on 16 vCPUs (AMD EPYC).", "The learned potential PET-OMat, finite-difference Hessian to precondition DFT's relaxation, 2 runs (40 atoms): 10 to 14 s each on 4 vCPUs (AMD EPYC).", "ABINIT, r²SCAN relaxation, 2 runs (40 atoms): 34 min (4 k-points, 4 steps) and 1.7 h (3×3×3 k-mesh, 7 steps) on 16 vCPUs (AMD EPYC).", "ABINIT, r²SCAN single point with band energies (40 atoms, 2×2×2 k-mesh, bands at 8 k-points): 23 min on 16 vCPUs (AMD EPYC).", "Together these used 47 vCPU-hours."]}}